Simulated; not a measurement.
{"formula": "BaGaON", "space_group": "Pca2_1", "property": "large polarons", "method": {"name": "r²SCAN, by Fröhlich's model and Feynman's solution of it, from the band masses, the Born charges and the vibrations at Γ", "program": "dft", "known_error": "In our tests on six simple semiconductors and halides, the electrons' coupling lay within 20% of the value that follows from measurements in five (listed by Devreese, arXiv:cond-mat/0004497) and was half of it in CuCl (whose measured phonon we took from memory), and holes, edges of d or f bands and compounds of Pb, Bi or Po weren't tested."}, "notes": ["Masses are in electron masses, at the polar phonons' energy from each band edge, and α is the Fröhlich coupling. The model leaves out short-range forces, which can trap a carrier whatever its α.", "Here k is in the reciprocal vectors of the cell that is given.", "The remaining notes are on the crystal's structure and ground state.", "The gap in r²SCAN is typically 20 to 30% too narrow, by our tests."], "values": {"electron_frohlich_coupling": null, "electron_polaron_binding_meV": null, "electron_polaron_mass_m_e": null, "hole_frohlich_coupling": 3.28, "hole_polaron_binding_meV": 148, "hole_polaron_mass_m_e": 2.4, "mean_longitudinal_polar_phonon_meV": 42}, "structure": {"cell": {"a": 6.046, "b": 7.736, "c": 5.535}, "sites": [["Ba", "4a", 0.0428, 0.1783, 0], ["Ga", "4a", 0.0909, 0.5874, 0.0031], ["O", "4a", 0.0372, 0.8357, 0.0093], ["N", "4a", 0.1438, 0.5227, 0.6744]], "relaxed_in": "r²SCAN", "starting_structure": "a calculated one from the Open Quantum Materials Database"}, "ground_state": {"method": "r²SCAN", "program": "dft", "energy_above_hull_meV_per_atom": 68, "magnetic_order": "none"}, "notes_on_the_results": {"notes": ["ε∞ is 4.68 and ε₀ is 25.8, and 1/ε∞ − 1/ε₀, as a mean over directions, is 0.172. The longitudinal polar modes that screen most lie between 14 and 87 meV. One mean stands for them only roughly.", "Electrons, at the zone-boundary point k = (0, 0.5, 0): the conductivity mass is 1.7, and α uses ⟨√m⟩² = 2.5. Summed over the polar modes, α is 5.01, and with a mean phonon of 43 meV the length √(ħ/2mω) is 5.9 Å. The polaron is bound by 233 meV, and its mass is 14. With the band's anisotropy, the coupling adds to the polaron's mass, to first order, as α = 7.65 would in a round band. By direction and band, the masses run from about 0.76 to 26 or more, so one mass stands for them only roughly. The polaron's mass is unsure, since at so strong a coupling it rises steeply with any error in α, and the carrier may trap itself. Many carriers would lie further from the edge than the band was followed, so the conductivity mass and the polaron's mass are rough. None of these numbers for the electrons counts as a value, since in some directions their band turns back short of the energy at which its mass is fitted, so that the fitted masses jump from one direction to the next, and since in r²SCAN another valley at Γ, or a flat stretch of the band, lies within 0.05 eV of their edge, and the model leaves that out.", "Holes, at Γ: the conductivity mass is 0.83, and α uses ⟨√m⟩² = 1.1. Summed over the polar modes, α is 3.28, and with a mean phonon of 43 meV the length √(ħ/2mω) is 9.0 Å. The polaron is bound by 148 meV, and its mass is 2.4. With the band's anisotropy, the coupling adds to the polaron's mass, to first order, as α = 4.97 would in a round band. By direction and band, the masses run from about 0.29 to 3.4 or more, so one mass stands for them only roughly. The band is no ellipsoid, and by a rough estimate its warping could change the polaron's mass by a tenth to a fifth.", "Each band within 0.12 eV of an edge is calculated out to 0.4 Å⁻¹ from it, and interpolated smoothly between the calculated directions. The conductivity mass is from the carriers' mean squared speed in those bands, by Boltzmann's weights. Their kT is set to two fifths of the phonons' energy, so that a parabolic band's current would be carried at that energy.", "For the coupling and the range of masses, a band is taken as a parabola in each direction, which understates α and the polaron's mass where it flattens further out. Where it doesn't reach the phonons' energy, the parabola is fitted where it comes nearest to that, and is rough. In the coupling, a split-off band counts by its Boltzmann factor at 300 K, or is left out if it's over 0.04 eV away and flat in some direction. A polaron's mass is the conductivity mass times the factor that Feynman's whole solution gives for the ellipsoid that best fits its band."]}, "run_times": {"this_property": ["r²SCAN DFPT Γ-point phonons, permittivity and Born charges with their ground state (16 atoms, 72 k-points, further k-points of its own for the field's response): 2.2 min on 16 vCPUs (Intel Xeon).", "r²SCAN single point with band energies, 2 runs (16 atoms, 36 k-points, bands at 56 k-points): 17 to 22 s each on 16 vCPUs (Intel Xeon).", "r²SCAN single point with band energies, 2 runs (16 atoms, 36 k-points, bands at 4 k-points): 17 to 19 s each on 4 vCPUs (Intel Xeon).", "Together these used 48 vCPU-minutes."]}}